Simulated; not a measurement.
{"material": "amorphous SiO₂/largely crystalline HfO₂ with an oxide layer of 75% P and 25% Zr", "family": "dipole layers between amorphous silica and largely crystalline hafnia", "design": {"dopant": "Zr", "codopant": "P", "share": 75}, "added_cations_1e14_per_cm2": {"P": 5.44, "Zr": 1.81}, "method": "Learned potentials made this structure. NEP89 quenched the two films, and PET-MAD relaxed them, and then, with every mass set to 25 u, melted the middle of the stack at 5000 K, held it at 3200 K for 4.5 ps, cooled it to 1400 K in 9 ps and then to 100 K, and relaxed it. r²SCAN at 500 eV (PAW, Γ point, dipole correction) then relaxed it for up to 12 steps, towards 0.12 eV/Å. Atoms tagged 0 stayed where the potentials put them, and those tagged 2 moved as one body. The undoped stacks' and crystalline oxides' values were calculated beforehand in the DFT code, with the same PAW files. A threshold shift is the vacuum step of a blank, which is the same stack with a layer of HfO₂, less this stack's. In trials with P alone, no chain of bonds joined the silica to the hafnia in 3 of 16 cells. The shift of such a cell is that of two separate faces with the oxide between them, and not of a bonded gate stack.", "check_against_measurements": "This method missed its check: for six elements, differences between mean shifts were 0.32 V off, where 0.25 was allowed and predicting no change gives 0.44. That supports a large change's direction, and not its size. The other quantities are unchecked. No measured shift was compared for P. No measured shift was compared for Zr.", "limits": "There is no silicon channel, gate metal or fixed charge, and the layer was put at the interface by hand. The potentials have no explicit long-range electrostatics. PET-MAD's energies favour large dipoles more than r²SCAN's do, so it probably exaggerates differences between layers. The slab's free faces can set its gap. The melt's height is fixed by an assumed volume for each oxide, which the added thickness mostly repeats.", "note": "This is one small glass. Its step scatters from glass to glass by 0.6 to 1.2 V, depending on the layer, so only the mean of many is a prediction. A state's shares are as the DFT code divides it among the atoms, and another division would give other shares.", "zero_of_the_shifts": "The blank only adds HfO₂ to HfO₂, which should shift nothing, yet its vacuum step lies 0.26 ± 0.05 V from that of the stack with no layer, for an unknown cause. So the zero of these shifts is unsure by about that much, and those from the blank were mostly more negative than the measured ones.", "threshold_shift_of_all_cells_V": {"mean": -0.471, "standard_error": 0.108, "cells": 128, "mean_from_the_stack_with_no_layer": -0.206}, "r2SCAN": {"vacuum_step_hafnia_less_silica_eV": -1.097, "slab_gap_eV": 4.352, "highest_filled_state_shares": {"O": 0.94, "Si": 0.0, "Hf": 0.02, "Zr": 0.0, "P": 0.04}, "lowest_empty_state_shares": {"O": 0.4, "Si": 0.0, "Hf": 0.57, "Zr": 0.02, "P": 0.0}, "threshold_shift_V": -0.605, "largest_force_left_eV_per_angstrom": 1.687, "dopants": {"P": {"effective_coordination_number": 3.83, "oxygen_bond_angstrom": 1.538, "share_of_its_oxygens_on_Si": 0.32, "share_of_its_oxygens_on_Hf": 0.41}, "Zr": {"effective_coordination_number": 5.2, "oxygen_bond_angstrom": 2.06, "share_of_its_oxygens_on_Si": 0.0, "share_of_its_oxygens_on_Hf": 0.92}}, "Si_O_Si_bridges": 44, "oxygens_on_one_Si": 8, "O_O_bonds": 0}, "structure_from_the_learned_potentials": {"cell_angstrom": [10.5, 10.5, 30.0], "elements": "O O O O O Si Si Si Si O Si Si O O O O O O O O Si Si O O Si Si O O O O Si O O Si Si O O Si O O Si Si Si Si O Si O O O O O O Si Si O O O Si O O O O O Si O O O O O Si O O Hf O Hf Hf Hf Hf O O O O O O O O O O O Hf O O O O O O O O O O O O O O Hf Hf Hf O O O O O Hf Hf Hf O O O O O Hf Hf Hf Hf Hf Hf O Hf O Hf Hf O O O O O Hf Hf O O Hf O O O O O Zr O O P O O O O P O P O O O O P O O P O P O O O Zr", "tags": "011010011110010011100101011000111100001111111011100001110000000000111001221111211121211221222121121212211212212121211212122122221122111121222112111111111111111111111111111", "positions_angstrom": [[1.5, 6.109, 8.772], [0.123, 2.632, 11.477], [7.218, 5.05, 16.016], [9.453, 1.032, 5.446], [5.521, 6.063, 12.361], [4.208, 8.184, 6.451], [9.647, 2.476, 6.24], [6.408, 7.207, 13.028], [10.453, 9.786, 10.662], [5.342, 8.471, 12.824], [7.16, 4.051, 9.679], [3.072, 6.487, 8.639], [7.533, 4.379, 8.142], [9.666, 6.691, 10.252], [8.498, 3.562, 5.827], [2.8, 2.696, 7.765], [2.178, 1.695, 9.98], [0.335, 6.781, 12.515], [6.224, 7.155, 17.102], [9.347, 2.106, 7.804], [7.524, 4.675, 6.556], [9.459, 7.32, 11.767], [7.769, 8.031, 7.884], [9.748, 5.322, 15.07], [6.704, 9.218, 7.914], [0.258, 7.179, 9.125], [7.94, 7.121, 12.397], [3.265, 4.152, 5.68], [8.193, 6.123, 6.171], [9.105, 8.671, 5.644], [1.472, 1.703, 11.44], [5.388, 2.426, 12.359], [9.444, 0.338, 9.889], [6.511, 1.818, 11.376], [9.963, 10.041, 5.957], [0.976, 9.902, 5.438], [5.645, 8.907, 6.729], [2.952, 1.328, 8.629], [6.067, 0.312, 11.066], [2.605, 2.176, 12.492], [1.439, 7.14, 13.688], [4.711, 5.467, 11.087], [9.108, 3.116, 11.789], [3.948, 3.028, 12.813], [6.599, 7.127, 14.639], [2.338, 2.895, 6.208], [8.009, 1.922, 12.007], [3.859, 9.424, 11.063], [3.74, 6.426, 10.173], [3.351, 7.867, 7.804], [0.69, 3.065, 6.076], [9.98, 10.101, 7.579], [4.397, 5.188, 6.319], [4.983, 10.164, 10.069], [5.808, 9.043, 9.261], [3.795, 4.346, 11.849], [5.934, 4.643, 6.116], [2.359, 10.478, 6.053], [3.961, 5.355, 7.887], [3.424, 9.337, 5.631], [2.252, 0.192, 7.685], [2.692, 1.472, 5.458], [4.458, 0.77, 8.893], [8.807, 7.499, 6.777], [10.143, 7.243, 7.641], [4.354, 6.725, 5.704], [0.699, 8.673, 9.687], [8.493, 4.106, 10.643], [6.594, 2.545, 9.913], [9.003, 0.622, 8.361], [7.481, 0.161, 7.931], [0.971, 0.155, 11.575], [4.011, 5.154, 24.134], [5.161, 3.404, 24.558], [8.332, 8.825, 20.383], [5.558, 3.291, 19.002], [2.654, 5.881, 16.702], [0.011, 0.154, 18.412], [10.411, 3.413, 24.562], [2.098, 10.362, 20.82], [6.53, 5.093, 19.037], [1.376, 1.744, 18.955], [2.719, 3.411, 24.509], [3.919, 5.936, 18.432], [5.481, 5.155, 22.744], [9.392, 2.086, 18.525], [9.464, 0.124, 20.292], [5.48, 8.656, 22.742], [10.407, 10.412, 24.557], [5.695, 10.368, 18.491], [7.966, 10.411, 24.508], [8.008, 8.66, 22.55], [5.482, 1.658, 22.74], [9.109, 3.956, 13.197], [2.716, 10.408, 24.505], [9.956, 8.689, 18.89], [4.499, 1.319, 19.378], [2.76, 1.663, 22.55], [9.328, 0.163, 16.869], [2.758, 8.662, 22.545], [6.532, 0.342, 16.743], [5.158, 10.407, 24.555], [5.156, 6.905, 24.557], [1.548, 6.924, 20.806], [5.628, 7.044, 19.156], [1.346, 10.413, 23.032], [2.806, 1.733, 20.366], [8.009, 5.159, 22.553], [10.407, 6.909, 24.558], [2.861, 7.932, 16.332], [7.964, 6.913, 24.508], [7.056, 8.768, 18.89], [6.6, 3.407, 23.033], [8.163, 1.689, 20.446], [1.35, 3.413, 23.034], [4.012, 3.595, 20.207], [9.34, 3.413, 20.769], [8.011, 1.662, 22.552], [4.723, 8.9, 19.644], [7.968, 3.41, 24.509], [2.942, 5.28, 20.279], [4.009, 8.656, 24.131], [9.259, 8.66, 24.136], [8.07, 5.169, 20.426], [6.596, 6.907, 23.033], [9.262, 5.159, 24.137], [2.715, 6.912, 24.501], [4.014, 1.657, 24.133], [4.169, 6.772, 20.776], [0.205, 3.496, 19.302], [6.597, 10.408, 23.032], [0.23, 8.662, 22.746], [6.946, 10.492, 20.886], [6.769, 3.337, 20.849], [2.21, 8.268, 18.662], [1.576, 3.472, 20.881], [9.263, 1.662, 24.137], [3.033, 8.51, 20.528], [0.232, 1.666, 22.746], [2.76, 5.157, 22.548], [1.344, 6.911, 23.029], [6.833, 6.918, 20.849], [1.474, 9.976, 17.109], [0.23, 5.161, 22.744], [2.058, 6.049, 14.65], [9.538, 8.935, 11.681], [8.038, 1.572, 16.854], [6.934, 1.771, 18.747], [3.945, 9.86, 17.466], [9.987, 6.702, 15.723], [3.707, 10.281, 13.495], [2.695, 8.018, 12.914], [4.14, 3.17, 14.464], [0.416, 6.547, 16.932], [9.779, 3.739, 14.611], [5.128, 3.123, 16.896], [2.665, 9.059, 17.333], [2.747, 3.797, 16.545], [0.142, 7.718, 14.757], [8.59, 7.222, 16.157], [5.932, 4.998, 10.121], [7.036, 6.497, 16.014], [9.284, 6.931, 20.626], [9.462, 5.133, 18.89], [4.152, 3.801, 15.898], [0.647, 3.242, 14.579], [3.878, 9.102, 12.66], [4.417, 5.31, 15.767], [8.788, 2.951, 15.478], [1.523, 5.12, 18.765], [0.172, 6.843, 19.164]]}, "structure_after_r2SCAN": {"cell_angstrom": [10.5, 10.5, 30.0], "elements": "O O O O O Si Si Si Si O Si Si O O O O O O O O Si Si O O Si Si O O O O Si O O Si Si O O Si O O Si Si Si Si O Si O O O O O O Si Si O O O Si O O O O O Si O O O O O Si O O Hf O Hf Hf Hf Hf O O O O O O O O O O O Hf O O O O O O O O O O O O O O Hf Hf Hf O O O O O Hf Hf Hf O O O O O Hf Hf Hf Hf Hf Hf O Hf O Hf Hf O O O O O Hf Hf O O Hf O O O O O Zr O O P O O O O P O P O O O O P O O P O P O O O Zr", "tags": "011010011110010011100101011000111100001111111011100001110000000000111001221111211121211221222121121212211212212121211212122122221122111121222112111111111111111111111111111", "positions_angstrom": [[1.5, 6.109, 8.772], [0.124, 2.587, 11.421], [7.245, 5.731, 16.067], [9.453, 1.032, 5.446], [5.409, 5.936, 12.369], [4.208, 8.184, 6.451], [9.647, 2.476, 6.24], [6.289, 7.21, 12.745], [10.401, 9.776, 10.644], [5.207, 8.354, 12.289], [7.17, 4.103, 9.669], [3.072, 6.487, 8.639], [7.533, 4.379, 8.142], [9.545, 6.673, 10.075], [8.498, 3.562, 5.827], [2.8, 2.696, 7.765], [2.153, 1.651, 9.968], [0.248, 6.82, 12.233], [6.087, 7.942, 16.665], [9.347, 2.106, 7.804], [7.524, 4.675, 6.556], [9.319, 7.304, 11.561], [7.769, 8.031, 7.884], [9.466, 5.951, 14.63], [6.704, 9.218, 7.914], [0.256, 7.17, 9.102], [7.793, 7.041, 12.108], [3.265, 4.152, 5.68], [8.193, 6.123, 6.171], [9.105, 8.671, 5.644], [1.452, 1.648, 11.418], [5.36, 2.374, 12.409], [9.445, 0.378, 9.886], [6.53, 1.878, 11.421], [9.963, 10.041, 5.957], [0.976, 9.902, 5.438], [5.645, 8.907, 6.729], [2.952, 1.328, 8.629], [6.154, 0.365, 11.033], [2.573, 2.144, 12.481], [1.312, 7.382, 13.34], [4.7, 5.441, 10.993], [9.171, 3.219, 11.716], [3.913, 3.047, 12.675], [6.5, 7.472, 14.281], [2.338, 2.895, 6.208], [8.007, 2.119, 12.09], [3.768, 9.691, 10.945], [3.742, 6.466, 10.155], [3.351, 7.867, 7.804], [0.69, 3.065, 6.076], [9.98, 10.101, 7.579], [4.397, 5.188, 6.319], [5.039, 10.237, 10.044], [5.826, 9.066, 9.274], [3.794, 4.21, 11.535], [5.934, 4.643, 6.116], [2.359, 10.478, 6.053], [3.961, 5.355, 7.887], [3.424, 9.337, 5.631], [2.252, 0.192, 7.685], [2.692, 1.472, 5.458], [4.458, 0.77, 8.893], [8.807, 7.499, 6.777], [10.143, 7.243, 7.641], [4.354, 6.725, 5.704], [0.676, 8.656, 9.701], [8.561, 4.118, 10.514], [6.541, 2.641, 9.981], [9.003, 0.622, 8.361], [7.481, 0.161, 7.931], [0.925, 0.11, 11.588], [3.976, 5.894, 23.577], [5.126, 4.143, 24.002], [8.256, 9.562, 19.824], [5.508, 3.994, 18.574], [2.569, 6.388, 16.322], [-0.09, 0.862, 17.764], [10.376, 4.152, 24.006], [2.007, 11.091, 20.277], [6.434, 5.836, 18.609], [1.259, 2.429, 18.388], [2.684, 4.15, 23.953], [3.886, 6.592, 17.964], [5.446, 5.894, 22.188], [9.264, 2.815, 17.937], [9.415, 0.839, 19.677], [5.445, 9.396, 22.186], [10.372, 11.152, 24.001], [5.516, 11.061, 17.894], [7.93, 11.15, 23.952], [7.972, 9.4, 21.994], [5.447, 2.397, 22.183], [9.419, 4.308, 12.909], [2.681, 11.147, 23.949], [9.853, 9.4, 18.291], [4.349, 2.042, 18.773], [2.725, 2.402, 21.994], [9.171, 0.874, 16.278], [2.723, 9.401, 21.989], [6.345, 0.991, 16.155], [5.123, 11.146, 23.998], [5.121, 7.644, 24.001], [1.477, 7.636, 20.256], [5.536, 7.78, 18.712], [1.311, 11.152, 22.476], [2.693, 2.462, 19.795], [7.974, 5.898, 21.996], [10.372, 7.649, 24.002], [2.699, 8.447, 15.811], [7.929, 7.653, 23.952], [6.943, 9.542, 18.375], [6.565, 4.146, 22.476], [8.12, 2.381, 19.89], [1.314, 4.153, 22.478], [3.952, 4.297, 19.745], [9.287, 4.125, 20.195], [7.976, 2.402, 21.995], [4.59, 9.641, 19.096], [7.933, 4.15, 23.953], [2.875, 5.987, 19.76], [3.974, 9.395, 23.574], [9.224, 9.399, 23.58], [8.039, 5.904, 19.882], [6.56, 7.646, 22.477], [9.227, 5.899, 23.58], [2.68, 7.651, 23.945], [3.979, 2.396, 23.577], [4.08, 7.52, 20.263], [0.109, 4.193, 18.694], [6.562, 11.148, 22.476], [0.195, 9.401, 22.19], [6.925, 11.214, 20.387], [6.728, 4.026, 20.298], [2.082, 8.946, 18.108], [1.494, 4.206, 20.295], [9.228, 2.401, 23.581], [2.91, 9.245, 19.97], [0.197, 2.405, 22.19], [2.725, 5.896, 21.992], [1.31, 7.65, 22.473], [6.797, 7.692, 20.323], [1.345, 10.576, 16.467], [0.195, 5.9, 22.188], [1.883, 6.328, 14.354], [9.378, 8.925, 11.552], [7.816, 2.236, 16.344], [6.814, 2.386, 18.25], [3.808, 10.45, 16.843], [9.836, 7.316, 15.28], [3.864, 10.149, 13.48], [2.558, 8.174, 12.549], [4.03, 3.528, 14.236], [0.278, 7.182, 16.458], [9.592, 4.33, 14.464], [5.282, 3.726, 16.452], [2.528, 9.651, 16.727], [2.851, 4.281, 16.376], [0.073, 8.204, 14.243], [8.487, 7.957, 15.692], [5.999, 5.132, 10.071], [6.968, 7.142, 15.743], [9.226, 7.667, 20.078], [9.398, 5.863, 18.348], [4.161, 4.313, 15.578], [0.358, 3.86, 15.062], [3.837, 9.141, 12.445], [4.341, 5.804, 15.299], [8.31, 3.649, 14.94], [1.478, 5.824, 18.188], [0.098, 7.585, 18.62]]}, "run_times": ["melt and quench of 2 cells with the learned potential PET-MAD, 64 runs (171 atoms): 2,041 to 5,690 s each on 4 vCPUs (AMD EPYC, Intel Xeon).", "r²SCAN relaxation, 128 runs (171 atoms): 149 to 889 s each on 16 vCPUs (AMD EPYC, Intel Xeon).", "HSE06 single point, 4 runs (171 atoms): 454 to 640 s each on 16 vCPUs (AMD EPYC, Intel Xeon)."]}